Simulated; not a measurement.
{"formula": "C15H16ClN3O4", "space_group": "P-1", "property": "spin–orbit splittings at the band edges", "method": {"name": "r²SCAN with spin–orbit coupling", "program": "dft", "known_error": "In our tests on 11 semiconductors with no atom heavier than tellurium, r²SCAN's split-off energies were typically 5% under the measured ones (in Carrier and Wei, arXiv:cond-mat/0403409), while its gaps are usually too narrow, and its spin splittings have had only one test against measurement (Sakano et al., arXiv:1205.3005)."}, "notes": ["The bands, and so the gap, were made self-consistent with spin–orbit coupling, with no atom moved.", "The crystal has an inversion, which with time reversal keeps every level twofold, so no band's spins are split.", "Coordinates of k are in the reciprocal axes of the conventional cell.", "The remaining notes are on the crystal's structure and ground state.", "In a crystal of molecules, the gap in r²SCAN+rVV10 was typically 35 to 45% narrower than by G₀W₀ in our tests."], "values": {"r²SCAN_gap_without_the_coupling_eV": 2.81, "r²SCAN_gap_with_the_coupling_eV": 2.81, "valence_top_at": "zone-boundary point k = (0.5, 0.5, 0)", "conduction_bottom_at": "Γ", "valence_spin_splitting_meV": 0, "valence_spin_splitting_coefficient_α_eV_Å": 0, "conduction_spin_splitting_meV": 0, "conduction_spin_splitting_coefficient_α_eV_Å": 0}, "structure": {"cell": {"a": 8.505, "b": 8.566, "c": 11.506, "alpha": 70.51, "beta": 73.29, "gamma": 73.05}, "sites": [["C", "2i", -0.0065, 0.1123, 0.1118], ["C", "2i", 0.0625, 0.3257, 0.9031], ["C", "2i", 0.1105, 0.2149, 0.0132], ["C", "2i", 0.1682, 0.4256, 0.8136], ["C", "2i", 0.2703, 0.1039, 0.6542], ["C", "2i", 0.262, 0.9975, 0.586], ["C", "2i", 0.2784, 0.3095, 0.2556], ["C", "2i", 0.2698, 0.2046, 0.0315], ["C", "2i", 0.3256, 0.4131, 0.8335], ["C", "2i", 0.3548, 0.1629, 0.2216], ["C", "2i", 0.3801, 0.3021, 0.9413], ["C", "2i", 0.3924, 0.0589, 0.7217], ["C", "2i", 0.3778, 0.8474, 0.5853], ["C", "2i", 0.4462, 0.7169, 0.0416], ["C", "2i", 0.4974, 0.1938, 0.3468], ["H", "2i", 0.0268, 0.865, 0.7964], ["H", "2i", 0.0599, 0.6677, 0.1117], ["H", "2i", 0.0409, 0.9753, 0.1252], ["H", "2i", 0.1285, 0.855, 0.9136], ["H", "2i", 0.1308, 0.5095, 0.7272], ["H", "2i", 0.1673, 0.4012, 0.2321], ["H", "2i", 0.1641, 0.035, 0.5331], ["H", "2i", 0.1788, 0.2219, 0.6547], ["H", "2i", 0.257, -0.0009, 0.1896], ["H", "2i", 0.3362, 0.4212, 0.3751], ["H", "2i", 0.3649, 0.6689, 0.1316], ["H", "2i", 0.3765, 0.7628, 0.5338], ["H", "2i", 0.3908, 0.8505, 0.0024], ["H", "2i", 0.407, 0.1322, 0.7769], ["H", "2i", 0.411, 0.4861, 0.7619], ["H", "2i", 0.4456, 0.6484, 0.9766], ["O", "2i", 0.0159, 0.6849, 0.5244], ["O", "2i", 0.1218, 0.6621, 0.3146], ["O", "2i", 0.1869, 0.8686, 0.3775], ["O", "2i", 0.3063, 0.5769, 0.4547], ["N", "2i", 0.3233, 0.0909, 0.1417], ["N", "2i", 0.3671, 0.3272, 0.3307], ["N", "2i", 0.4925, 0.0902, 0.2796], ["Cl", "2i", 0.1555, 0.6988, 0.4182]], "relaxed_in": "r²SCAN+rVV10", "starting_structure": "a measured one from the Crystallography Open Database"}, "ground_state": {"method": "r²SCAN+rVV10", "program": "dft", "energy_above_hull_meV_per_atom": 416, "magnetic_order": "none"}, "notes_on_the_results": {"notes": ["Without the coupling, neither edge is a threefold level that lies clear of the other bands, so no split-off energy is given."]}, "run_times": {"this_property": ["r²SCAN single point, 2 runs (78 atoms): 11 s (18 k-points) and 33 s (60 k-points) on 16 vCPUs (Intel Xeon).", "r²SCAN single point with band energies, 3 runs (78 atoms, 18 k-points): from 35 s (bands at 95 k-points) to 44 s (bands at 15 k-points) on 16 vCPUs, summing to 1.9 min.", "r²SCAN+SOC single point with band energies (78 atoms, 18 k-points, with a search for the band edges over many further k-points): 45 s on 16 vCPUs (Intel Xeon).", "Together these used 54 vCPU-minutes."]}}